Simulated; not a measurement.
{"formula": "Ca2MoF8", "space_group": "C2/m", "property": "band gap", "method": {"name": "HSE06, without phonons or spin–orbit coupling", "program": "dft", "known_error": "In our one test on a magnet of a 4d or 5d metal HSE06's gap was about 2 eV wider than the measured one, and in 44 magnetic insulators of 3d metals it missed by 0.7 eV on average."}, "notes": ["The least direct gap is taken within one spin.", "Excitations within a partly filled d shell can absorb light far below this gap.", "An atomic sphere holds only a third to three quarters of a 4d or 5d ion's spin.", "Coordinates of k are in the reciprocal axes of the conventional cell.", "The remaining notes are on the crystal's structure and ground state.", "The gap in r²SCAN+U may be too narrow, but a U on Mo or W can also open a gap in a crystal that is really a metal.", "r²SCAN+U can choose the wrong magnetic order, or give one to a crystal that really has none."], "caution": "The crystal's structure or ground state is in some doubt; see the notes after the results.", "structure": {"cell": {"a": 11.343, "b": 3.664, "c": 8.031, "beta": 105.85}, "sites": [["Ca", "4i", 0.2368, 0, 0.6888], ["Mo", "2a", 0, 0, 0], ["F", "4i", 0.0812, 0, 0.8103], ["F", "4i", 0.184, 0, 0.1275], ["F", "4i", 0.329, 0, 0.4687], ["F", "4i", 0.4497, 0, 0.8579]], "relaxed_in": "r²SCAN+U (U = 2.7 eV on Mo)", "starting_structure": "a calculated one from the Alexandria database"}, "values": {"band_gap_eV": 3.14, "gap_type": "indirect", "valence_top_at": "zone-boundary point k = (1, 0, 0)", "conduction_bottom_at": "zone-boundary point k = (0.5, 0.5, 0)", "least_direct_gap_eV": 3.21, "least_direct_gap_at": "zone-boundary point k = (0.5, 0.5, 0)", "sizes_of_the_largest_moments_within_atomic_spheres_μB": {"Mo": 1.16}}, "ground_state": {"method": "r²SCAN+U", "program": "dft", "energy_above_hull_meV_per_atom": 71, "band_gap_eV": 2.85, "magnetic_order": "ferromagnetic", "kind_of_order_is_decided_in_this_method": false}, "notes_on_the_results": {"notes": ["Both edges belong to the majority spin.", "The remaining notes are on the crystal's structure and ground state.", "The magnetic order is undecided, since the lowest states are too close to rank with confidence.", "The gap depends on the order: in r²SCAN+U and on the same k-points, another state, with opposed spins and no net moment, has a gap that is 0.07 eV wider.", "A U works against bonds between atoms of Mo or W, and favours moments in their place. In this crystal, atoms of Mo or W have moments, and their polyhedra share edges or faces. Not all such neighbours really bond. But if these do, their moments, their couplings and the gap may be false, and a form with shorter bonds may be more stable."]}, "run_times": {"this_property": ["HSE06 single point with band energies, 2 runs (11 atoms, 48 k-points, bands at 3 k-points, spin-polarised): 22 to 35 s each on 16 vCPUs (AMD EPYC).", "PBEsol+U single point, 2 runs (11 atoms, 16 k-points, spin-polarised): 5 s each on 4 vCPUs (AMD EPYC).", "PBEsol+U search for the lowest filling of the orbitals (11 atoms, 16 k-points, spin-polarised, light settings): 9 s on 4 vCPUs (AMD EPYC).", "Together these used 16 vCPU-minutes."]}}